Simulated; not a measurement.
{"series": "surface segregation, as the cover changes (dopant: N; crystal: Si; face: (001)-2×1; strain: strained by −1.5% in its plane)", "what_changes": "the cover", "about": "These values are gathered from the members' own records, and the series may have further members that aren't given here. A pair of members is compared in the methods that have both. The methods disagree on it if two put it in opposite orders, each by more than any stated margin, and it's otherwise too close to tell if one is within that margin. Signs are counted likewise. A percentage is null where the mean size is within the margin. Agreement between methods doesn't show that they're right.", "quantities": [{"quantity": "the segregation energy from a deep layer to the lowest site in the outermost layer of the atoms that it replaces, with any cover left in place, in eV", "methods_and_checks": ["Plane-wave PAW DFT on slabs in the DFT code, with no zero-point terms. The structures were relaxed with r²SCAN+rVV10, and any other method is a single point on those. This sort of step missed our check against measurements. Against 6 measured segregation enthalpies on Si(001) and Ge(001), r²SCAN+rVV10 was off by 0.29 eV on average (53% of their mean size), and too low in 4. On the same structures the error was 0.30 eV (53%) in HSE06-D3(BJ), 0.26 eV (47%) in rev-vdW-DF2, 0.28 eV (51%) in RPBE. Of 9 differences over 0.3 eV between those cases, r²SCAN+rVV10 had the right sign in 8, and was off by 0.39 eV (72%) on average. The references are all one laboratory's, from growth that may not have reached equilibrium, and no compound was checked. RPBE has no dispersion term, so can put a state that dispersion binds, as it does a large adsorbed molecule, far too high. The methods' agreement is therefore also counted without it. "], "members": [{"member": "H", "note": "Its own record lists a doubt.", "r²SCAN+rVV10": -0.98, "HSE06-D3(BJ)": -1.07, "rev-vdW-DF2": -0.85, "RPBE": -0.94}, {"member": "none", "note": "Its own record lists a doubt.", "r²SCAN+rVV10": -2.33, "HSE06-D3(BJ)": -2.22, "rev-vdW-DF2": -2.08, "RPBE": -2.06}], "agreement": {"margin": 0.03, "all methods but RPBE": {"on_each_member's_sign": {"agree": 2, "disagree": 0}, "on_each_pair's_order": {"agree": 1, "disagree": 0}}, "all methods": {"on_each_member's_sign": {"agree": 2, "disagree": 0}, "on_each_pair's_order": {"agree": 1, "disagree": 0}}, "HSE06-D3(BJ) against r²SCAN+rVV10": {"on_each_member's_sign": {"agree": 2, "disagree": 0}, "on_each_pair's_order": {"agree": 1, "disagree": 0}, "mean_difference": 0.01, "mean_absolute_difference_as_percent_of_the_mean_size": 6.0, "mean_absolute_difference_in_changes_between_members_as_percent_of_their_mean_size": 14.8}, "rev-vdW-DF2 against r²SCAN+rVV10": {"on_each_member's_sign": {"agree": 2, "disagree": 0}, "on_each_pair's_order": {"agree": 1, "disagree": 0}, "mean_difference": 0.19, "mean_absolute_difference_as_percent_of_the_mean_size": 11.5, "mean_absolute_difference_in_changes_between_members_as_percent_of_their_mean_size": 8.9}, "RPBE against r²SCAN+rVV10": {"on_each_member's_sign": {"agree": 2, "disagree": 0}, "on_each_pair's_order": {"agree": 1, "disagree": 0}, "mean_difference": 0.155, "mean_absolute_difference_as_percent_of_the_mean_size": 9.4, "mean_absolute_difference_in_changes_between_members_as_percent_of_their_mean_size": 17.0}}}, {"quantity": "the segregation energy from a deep layer to the lowest site in the second outermost layer of the atoms that it replaces, with any cover left in place, in eV", "methods_and_checks": ["Plane-wave PAW DFT on slabs in the DFT code, with no zero-point terms. The structures were relaxed with r²SCAN+rVV10, and any other method is a single point on those. This sort of step missed our check against measurements. Against 6 measured segregation enthalpies on Si(001) and Ge(001), r²SCAN+rVV10 was off by 0.29 eV on average (53% of their mean size), and too low in 4. On the same structures the error was 0.30 eV (53%) in HSE06-D3(BJ), 0.26 eV (47%) in rev-vdW-DF2, 0.28 eV (51%) in RPBE. Of 9 differences over 0.3 eV between those cases, r²SCAN+rVV10 had the right sign in 8, and was off by 0.39 eV (72%) on average. The references are all one laboratory's, from growth that may not have reached equilibrium, and no compound was checked. RPBE has no dispersion term, so can put a state that dispersion binds, as it does a large adsorbed molecule, far too high. The methods' agreement is therefore also counted without it. "], "members": [{"member": "H", "note": "Its own record lists a doubt.", "r²SCAN+rVV10": -0.77, "HSE06-D3(BJ)": -0.83, "rev-vdW-DF2": -0.69, "RPBE": -0.69}, {"member": "none", "note": "Its own record lists a doubt.", "r²SCAN+rVV10": -0.97, "HSE06-D3(BJ)": -0.87, "rev-vdW-DF2": -0.95, "RPBE": -0.93}], "agreement": {"margin": 0.03, "all methods but RPBE": {"on_each_member's_sign": {"agree": 2, "disagree": 0}, "on_each_pair's_order": {"agree": 1, "disagree": 0}}, "all methods": {"on_each_member's_sign": {"agree": 2, "disagree": 0}, "on_each_pair's_order": {"agree": 1, "disagree": 0}}, "HSE06-D3(BJ) against r²SCAN+rVV10": {"on_each_member's_sign": {"agree": 2, "disagree": 0}, "on_each_pair's_order": {"agree": 1, "disagree": 0}, "mean_difference": 0.02, "mean_absolute_difference_as_percent_of_the_mean_size": 9.2, "mean_absolute_difference_in_changes_between_members_as_percent_of_their_mean_size": 80.0}, "rev-vdW-DF2 against r²SCAN+rVV10": {"on_each_member's_sign": {"agree": 2, "disagree": 0}, "on_each_pair's_order": {"agree": 1, "disagree": 0}, "mean_difference": 0.05, "mean_absolute_difference_as_percent_of_the_mean_size": 5.7, "mean_absolute_difference_in_changes_between_members_as_percent_of_their_mean_size": 30.0}, "RPBE against r²SCAN+rVV10": {"on_each_member's_sign": {"agree": 2, "disagree": 0}, "on_each_pair's_order": {"agree": 1, "disagree": 0}, "mean_difference": 0.06, "mean_absolute_difference_as_percent_of_the_mean_size": 6.9, "mean_absolute_difference_in_changes_between_members_as_percent_of_their_mean_size": 20.0}}}]}